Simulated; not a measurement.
{"formula": "KBaAsO4", "space_group": "Pnma", "property": "electronic permittivity and Born charges", "method": {"name": "HSE06 perturbation theory, with the ions held, on the structure from r²SCAN", "program": "dft", "known_error": "In our tests of HSE06 on 19 crystals without moments, the electronic permittivity was typically 2% from the measured one, and at worst 35% too low."}, "notes": ["The indices and the reflectance, at normal incidence, hold well below the gap and above the vibrations, and the polarisability is by Clausius and Mossotti's relation. A single permittivity is a mean over directions, and the single index and the reflectance follow from the mean electronic permittivity. The principal indices are listed lowest first, and the birefringence is their spread.", "Tensors have x along a and y in the plane of a and b, and a Born tensor is that of the atom at its site's listed position, with a row for each direction of the field. An element's sites are numbered in the structure's order.", "The structure's stability wasn't tested in HSE06.", "The remaining notes are on the crystal's structure and ground state.", "The gap in r²SCAN is typically 20 to 30% too narrow, by our tests."], "structure": {"cell": {"a": 7.787, "b": 5.875, "c": 10.334}, "sites": [["K", "4c", 0.1635, 0.25, 0.0796], ["Ba", "4c", 0.4947, 0.25, 0.8021], ["As", "4c", 0.229, 0.25, 0.4184], ["O", "4c", 0.0116, 0.25, 0.4224], ["O", "4c", 0.3087, 0.25, 0.5716], ["O", "8d", 0.2022, 0.5131, 0.8413]], "relaxed_in": "r²SCAN", "starting_structure": "a calculated one from the Materials Project"}, "values": {"electronic_permittivity": 2.8, "refractive_index": 1.67, "principal_refractive_indices": [1.669, 1.675, 1.678], "birefringence": 0.009, "reflectance_below_the_gap": 0.064, "electronic_polarisability_Å3_per_formula_unit": 10.6, "electronic_permittivity_tensor": [[2.79, 0, 0], [0, 2.8, 0], [0, 0, 2.82]], "born_charges_e": [{"site": "K", "mean": 1.22, "tensor": [[1.29, 0, -0.02], [0, 1.2, 0], [0.01, 0, 1.16]]}, {"site": "Ba", "mean": 2.74, "tensor": [[2.78, 0, -0.02], [0, 2.61, 0], [-0.09, 0, 2.82]]}, {"site": "As", "mean": 3.17, "tensor": [[2.9, 0, -0.06], [0, 3.38, 0], [-0.1, 0, 3.22]]}, {"site": "O1", "mean": -1.7, "tensor": [[-2.08, 0, 0.1], [0, -1.48, 0], [0.12, 0, -1.55]]}, {"site": "O2", "mean": -1.79, "tensor": [[-1.65, 0, -0.32], [0, -1.29, 0], [-0.28, 0, -2.44]]}, {"site": "O3", "mean": -1.81, "tensor": [[-1.62, -0.21, -0.26], [-0.25, -2.2, -0.57], [-0.23, -0.57, -1.61]]}]}, "ground_state": {"method": "r²SCAN", "program": "dft", "energy_above_hull_meV_per_atom": 0, "magnetic_order": "none"}, "run_times": {"this_property": ["HSE06 single point (28 atoms, 8 k-points): 25 s on 16 vCPUs (AMD EPYC).", "HSE06 DFPT permittivity and Born charges with their ground state (28 atoms, 8 k-points, further k-points of its own for the field's response): 98 s on 16 vCPUs (AMD EPYC).", "Together these used 33 vCPU-minutes."]}}